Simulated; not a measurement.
{"material": "amorphous SiO₂/largely crystalline HfO₂ with an oxide layer of 75% In and 25% Ge", "family": "dipole layers between amorphous silica and largely crystalline hafnia", "design": {"dopant": "Ge", "codopant": "In", "share": 75}, "added_cations_1e14_per_cm2": {"Ge": 1.81, "In": 5.44}, "method": "Learned potentials made this structure. NEP89 quenched the two films, and PET-MAD relaxed them, and then, with every mass set to 25 u, melted the middle of the stack at 5000 K, held it at 3200 K for 4.5 ps, cooled it to 1400 K in 9 ps and then to 100 K, and relaxed it. r²SCAN at 500 eV (PAW, Γ point, dipole correction) then relaxed it for up to 12 steps, towards 0.12 eV/Å. Atoms tagged 0 stayed where the potentials put them, and those tagged 2 moved as one body. The undoped stacks' and crystalline oxides' values were calculated beforehand in the DFT code, with the same PAW files. A threshold shift is the vacuum step of a blank, which is the same stack with a layer of HfO₂, less this stack's.", "check_against_measurements": "This method missed its check: for six elements, differences between mean shifts were 0.32 V off, where 0.25 was allowed and predicting no change gives 0.44. That supports a large change's direction, and not its size. The other quantities are unchecked. No measured shift was compared for Ge. No measured shift was compared for In.", "limits": "There is no silicon channel, gate metal or fixed charge, and the layer was put at the interface by hand. The potentials have no explicit long-range electrostatics. PET-MAD's energies favour large dipoles more than r²SCAN's do, so it probably exaggerates differences between layers. The slab's free faces can set its gap. The melt's height is fixed by an assumed volume for each oxide, which the added thickness mostly repeats.", "note": "This is one small glass. Its step scatters from glass to glass by 0.6 to 1.2 V, depending on the layer, so only the mean of many is a prediction. A state's shares are as the DFT code divides it among the atoms, and another division would give other shares.", "zero_of_the_shifts": "The blank only adds HfO₂ to HfO₂, which should shift nothing, yet its vacuum step lies 0.26 ± 0.05 V from that of the stack with no layer, for an unknown cause. So the zero of these shifts is unsure by about that much, and those from the blank were mostly more negative than the measured ones. This layer's mean shift is negative from the blank and positive from the stack with no layer, so the calculation doesn't show which way it moves a threshold.", "threshold_shift_of_all_cells_V": {"mean": -0.143, "standard_error": 0.076, "cells": 127, "mean_from_the_stack_with_no_layer": 0.118}, "r2SCAN": {"vacuum_step_hafnia_less_silica_eV": -2.04, "slab_gap_eV": 3.482, "highest_filled_state_shares": {"Si": 0.02, "O": 0.95, "Hf": 0.01, "In": 0.01, "Ge": 0.0}, "lowest_empty_state_shares": {"Si": 0.04, "O": 0.58, "Hf": 0.06, "In": 0.3, "Ge": 0.02}, "threshold_shift_V": 0.187, "largest_force_left_eV_per_angstrom": 0.064, "dopants": {"Ge": {"effective_coordination_number": 4.34, "oxygen_bond_angstrom": 1.787, "share_of_its_oxygens_on_Si": 0.22, "share_of_its_oxygens_on_Hf": 0.89}, "In": {"effective_coordination_number": 5.04, "oxygen_bond_angstrom": 2.129, "share_of_its_oxygens_on_Si": 0.36, "share_of_its_oxygens_on_Hf": 0.8}}, "Si_O_Si_bridges": 41, "oxygens_on_one_Si": 14, "O_O_bonds": 0}, "structure_from_the_learned_potentials": {"cell_angstrom": [10.5, 10.5, 29.0], "elements": "Si Si Si O O O O O Si O O O O O O O O O Si O Si O O O Si O O O O O Si O Si O O Si Si O Si Si Si O O O Si O O O Si O O Si O Si Si O O O O O O O O Si O O O Si Si O Si Si Hf O O Hf Hf O Hf O O O O O O Hf O Hf O Hf Hf O O Hf Hf O O O O Hf O O Hf O O O O Hf Hf Hf O Hf O O O O O Hf O O O O O Hf O Hf Hf O Hf O O O Hf O Hf O O O O O Hf O O O O O O In O Ge In In O In In O O In O Ge O O O O O", "tags": "101000110010010110110100101010110101100011110110011011010001100101011000122122212221121222221212122211121121112211112121112121221111222221211121111111111111111111111", "positions_angstrom": [[5.796, 7.884, 11.425], [5.356, 6.507, 5.878], [5.493, 1.73, 9.218], [4.18, 5.397, 5.718], [1.628, 4.806, 5.646], [1.114, 8.47, 7.812], [4.97, 2.805, 10.302], [5.328, 5.979, 14.435], [8.049, 5.33, 6.09], [6.78, 2.412, 8.543], [8.944, 2.998, 12.728], [6.089, 2.103, 6.026], [2.906, 4.525, 7.942], [1.071, 3.453, 17.912], [0.042, 10.028, 6.014], [7.882, 0.655, 11.931], [4.565, 6.967, 12.005], [6.75, 5.894, 5.285], [2.643, 5.613, 9.164], [5.786, 9.399, 12.088], [1.043, 8.726, 6.22], [5.558, 7.952, 9.808], [2.514, 9.02, 5.661], [9.442, 9.755, 8.346], [0.633, 1.015, 9.576], [4.476, 9.098, 7.565], [0.562, 8.258, 13.81], [7.927, 3.803, 6.599], [10.237, 2.274, 16.0], [8.487, 1.21, 6.796], [0.11, 5.258, 10.85], [0.81, 9.874, 9.891], [0.017, 8.71, 8.97], [0.795, 3.818, 11.209], [3.513, 2.834, 6.005], [2.239, 3.223, 10.828], [9.256, 1.548, 12.089], [0.571, 7.324, 5.56], [4.574, 1.642, 6.378], [4.758, 7.742, 8.398], [4.68, 2.83, 11.905], [9.962, 1.493, 10.614], [5.941, 0.453, 10.096], [5.471, 1.544, 12.515], [0.358, 5.767, 5.999], [1.962, 1.923, 9.876], [3.091, 8.626, 15.128], [5.62, 6.753, 7.461], [9.351, 6.058, 8.525], [1.254, 6.082, 9.928], [9.351, 5.03, 9.782], [4.083, 9.208, 5.984], [3.111, 4.543, 10.331], [7.797, 4.609, 16.614], [9.804, 0.37, 7.218], [9.605, 7.462, 9.344], [4.896, 7.964, 5.259], [0.142, 5.61, 7.62], [4.504, 1.344, 7.982], [7.095, 7.195, 12.093], [5.032, 4.283, 12.544], [0.369, 1.413, 7.922], [4.37, 0.25, 5.56], [4.423, 5.717, 13.036], [9.456, 5.36, 5.264], [8.491, 8.402, 14.82], [3.315, 7.041, 8.565], [10.088, 8.531, 15.035], [6.312, 0.393, 11.686], [8.207, 6.273, 7.411], [3.06, 4.377, 6.318], [7.349, 2.369, 7.007], [2.936, 7.314, 18.45], [9.914, 5.152, 23.684], [6.417, 7.959, 23.74], [8.205, 10.047, 19.625], [1.168, 9.11, 23.309], [9.916, 10.402, 23.686], [8.165, 3.859, 23.314], [0.827, 5.05, 15.147], [1.166, 7.64, 21.918], [1.164, 5.116, 21.726], [2.915, 5.152, 23.68], [4.736, 2.821, 18.401], [8.414, 3.455, 17.653], [2.916, 1.276, 22.21], [6.654, 3.619, 19.665], [8.168, 9.109, 23.313], [6.413, 2.709, 23.741], [6.415, 1.273, 22.215], [1.165, 3.86, 23.308], [8.163, 2.388, 21.927], [6.496, 6.12, 20.123], [2.917, 6.526, 22.21], [8.231, 4.85, 19.651], [4.674, 10.365, 21.728], [4.782, 5.778, 18.139], [2.917, 7.962, 23.736], [4.671, 5.116, 21.728], [4.666, 3.86, 23.311], [1.416, 8.542, 18.16], [1.117, 0.9, 18.167], [1.247, 9.993, 19.625], [8.166, 7.639, 21.924], [0.118, 7.447, 16.116], [1.146, 5.873, 18.053], [8.165, 5.113, 21.73], [1.96, 7.122, 14.705], [7.657, 9.927, 16.208], [2.824, 2.144, 18.291], [4.668, 7.64, 21.922], [9.914, 1.274, 22.213], [2.948, 1.009, 20.098], [7.859, 5.844, 17.752], [3.699, 0.349, 17.82], [6.34, 3.877, 16.511], [8.165, 10.364, 21.731], [6.583, 2.127, 18.082], [6.415, 5.15, 23.687], [3.021, 8.886, 19.98], [2.904, 5.782, 13.535], [10.054, 10.012, 15.776], [1.164, 10.365, 21.726], [9.992, 2.093, 18.217], [9.919, 7.961, 23.736], [4.607, 10.052, 19.573], [4.669, 9.11, 23.311], [1.164, 2.389, 21.919], [1.096, 4.726, 19.716], [6.414, 9.014, 19.832], [6.399, 1.007, 19.837], [9.862, 6.208, 19.97], [6.417, 6.523, 22.214], [4.666, 2.39, 21.921], [9.915, 6.525, 22.212], [6.416, 10.4, 23.689], [2.917, 10.402, 23.679], [9.874, 3.604, 19.761], [2.914, 2.712, 23.734], [4.622, 8.426, 18.009], [4.791, 4.516, 19.697], [9.832, 1.012, 20.056], [9.916, 2.711, 23.738], [8.138, 8.618, 17.859], [9.933, 8.995, 19.756], [7.983, 0.903, 14.948], [8.359, 0.79, 17.925], [4.406, 9.669, 16.225], [2.851, 3.675, 19.754], [9.721, 1.073, 14.89], [4.602, 4.953, 16.16], [10.044, 7.532, 18.162], [2.853, 6.214, 16.421], [6.939, 7.309, 14.125], [9.807, 4.497, 13.793], [3.075, 2.659, 12.102], [6.149, 8.704, 15.551], [6.422, 7.399, 18.458], [10.173, 5.841, 12.276], [1.644, 4.71, 16.641], [2.855, 6.186, 20.085], [6.052, 0.525, 16.892], [10.247, 0.849, 13.231], [8.333, 5.135, 15.203], [3.054, 3.584, 16.506]]}, "structure_after_r2SCAN": {"cell_angstrom": [10.5, 10.5, 29.0], "elements": "Si Si Si O O O O O Si O O O O O O O O O Si O Si O O O Si O O O O O Si O Si O O Si Si O Si Si Si O O O Si O O O Si O O Si O Si Si O O O O O O O O Si O O O Si Si O Si Si Hf O O Hf Hf O Hf O O O O O O Hf O Hf O Hf Hf O O Hf Hf O O O O Hf O O Hf O O O O Hf Hf Hf O Hf O O O O O Hf O O O O O Hf O Hf Hf O Hf O O O Hf O Hf O O O O O Hf O O O O O O In O Ge In In O In In O O In O Ge O O O O O", "tags": "101000110010010110110100101010110101100011110110011011010001100101011000122122212221121222221212122211121121112211112121112121221111222221211121111111111111111111111", "positions_angstrom": [[5.856, 7.776, 11.339], [5.356, 6.507, 5.878], [5.511, 1.67, 9.187], [4.18, 5.397, 5.718], [1.628, 4.806, 5.646], [1.114, 8.47, 7.812], [4.932, 2.708, 10.259], [5.327, 5.876, 14.212], [8.049, 5.33, 6.09], [6.78, 2.412, 8.543], [8.751, 2.874, 12.5], [6.089, 2.103, 6.026], [2.906, 4.525, 7.942], [1.091, 3.233, 17.499], [0.042, 10.028, 6.014], [7.892, 0.472, 11.736], [4.6, 6.836, 11.805], [6.75, 5.894, 5.285], [2.669, 5.6, 9.161], [5.824, 9.267, 12.05], [1.043, 8.726, 6.22], [5.617, 7.961, 9.746], [2.514, 9.02, 5.661], [9.442, 9.755, 8.346], [0.648, 1.008, 9.531], [4.476, 9.098, 7.565], [0.702, 8.248, 13.396], [7.927, 3.803, 6.599], [10.253, 2.158, 15.621], [8.487, 1.21, 6.796], [0.123, 5.251, 10.807], [0.815, 9.877, 9.89], [0.017, 8.71, 8.97], [0.806, 3.815, 11.269], [3.513, 2.834, 6.005], [2.256, 3.207, 10.851], [9.179, 1.462, 11.848], [0.571, 7.324, 5.56], [4.574, 1.642, 6.378], [4.758, 7.742, 8.398], [4.709, 2.701, 11.856], [9.876, 1.529, 10.397], [5.914, 0.352, 10.017], [5.497, 1.405, 12.438], [0.358, 5.767, 5.999], [1.951, 1.919, 9.903], [3.196, 8.341, 14.724], [5.62, 6.753, 7.461], [9.351, 6.058, 8.525], [1.279, 6.056, 9.924], [9.37, 4.996, 9.754], [4.083, 9.208, 5.984], [3.124, 4.518, 10.335], [7.756, 4.395, 16.201], [9.804, 0.37, 7.218], [9.625, 7.451, 9.356], [4.896, 7.964, 5.259], [0.142, 5.61, 7.62], [4.504, 1.344, 7.982], [7.148, 7.02, 11.914], [5.149, 4.146, 12.433], [0.369, 1.413, 7.922], [4.37, 0.25, 5.56], [4.467, 5.58, 12.811], [9.456, 5.36, 5.264], [8.562, 8.353, 14.298], [3.315, 7.041, 8.565], [10.155, 8.438, 14.57], [6.309, 0.247, 11.59], [8.207, 6.273, 7.411], [3.06, 4.377, 6.318], [7.349, 2.369, 7.007], [2.935, 7.087, 18.018], [9.924, 4.886, 23.232], [6.427, 7.693, 23.287], [8.248, 9.795, 19.189], [1.177, 8.844, 22.856], [9.926, 10.136, 23.233], [8.174, 3.594, 22.861], [0.8, 4.84, 14.773], [1.176, 7.374, 21.466], [1.174, 4.85, 21.274], [2.924, 4.887, 23.228], [4.751, 2.593, 17.934], [8.432, 3.263, 17.205], [2.926, 1.011, 21.758], [6.675, 3.379, 19.2], [8.177, 8.843, 22.861], [6.422, 2.444, 23.288], [6.424, 1.007, 21.763], [1.175, 3.594, 22.856], [8.173, 2.123, 21.474], [6.51, 5.902, 19.653], [2.926, 6.26, 21.758], [8.234, 4.635, 19.21], [4.684, 10.1, 21.275], [4.768, 5.541, 17.707], [2.926, 7.697, 23.283], [4.681, 4.851, 21.276], [4.676, 3.594, 22.858], [1.428, 8.328, 17.694], [1.12, 0.693, 17.737], [1.276, 9.762, 19.174], [8.176, 7.373, 21.472], [0.112, 7.282, 15.619], [1.09, 5.65, 17.62], [8.174, 4.847, 21.278], [1.952, 6.943, 14.305], [7.733, 9.694, 15.821], [2.842, 1.904, 17.829], [4.678, 7.375, 21.47], [9.923, 1.008, 21.761], [2.967, 0.76, 19.648], [7.828, 5.633, 17.311], [3.722, 0.112, 17.374], [6.337, 3.617, 16.071], [8.174, 10.098, 21.278], [6.584, 1.883, 17.634], [6.425, 4.884, 23.235], [3.022, 8.639, 19.544], [2.925, 5.553, 13.224], [10.118, 9.871, 15.406], [1.174, 10.1, 21.274], [10.001, 1.889, 17.806], [9.928, 7.696, 23.284], [4.622, 9.81, 19.125], [4.679, 8.844, 22.859], [1.173, 2.123, 21.467], [1.112, 4.484, 19.274], [6.443, 8.778, 19.338], [6.39, 0.774, 19.393], [9.865, 5.97, 19.535], [6.427, 6.258, 21.762], [4.676, 2.125, 21.468], [9.924, 6.259, 21.76], [6.426, 10.134, 23.237], [2.927, 10.137, 23.226], [9.876, 3.374, 19.333], [2.923, 2.446, 23.282], [4.598, 8.194, 17.609], [4.805, 4.268, 19.247], [9.841, 0.77, 19.618], [9.926, 2.446, 23.285], [8.243, 8.403, 17.452], [9.978, 8.752, 19.341], [8.001, 0.751, 14.623], [8.372, 0.57, 17.506], [4.504, 9.39, 15.802], [2.87, 3.423, 19.304], [9.733, 0.93, 14.556], [4.58, 4.691, 15.759], [10.078, 7.301, 17.708], [2.825, 5.98, 16.028], [7.176, 6.875, 13.948], [9.818, 4.247, 13.491], [3.103, 2.61, 12.108], [6.311, 8.24, 15.459], [6.428, 7.195, 17.919], [10.139, 5.836, 12.218], [1.648, 4.485, 16.228], [2.838, 5.932, 19.633], [6.077, 0.256, 16.438], [10.286, 0.825, 12.908], [8.25, 5.032, 14.798], [3.038, 3.332, 16.054]]}, "run_times": ["melt and quench of 2 cells with the learned potential PET-MAD, 64 runs (165 atoms): 2,403 to 6,592 s each on 4 vCPUs (AMD EPYC, Intel Xeon).", "r²SCAN relaxation, 128 runs (165 atoms): 144 to 1,420 s each on 16 vCPUs (AMD EPYC, Intel Xeon).", "HSE06 single point, 4 runs (165 atoms): 436 to 690 s each on 16 vCPUs (AMD EPYC, Intel Xeon)."]}